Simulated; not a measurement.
{"formula": "ScZrCu", "space_group": "C2/m", "property": "magnetic ground state among collinear orders", "method": {"name": "r²SCAN", "program": "dft", "known_error": "On metals with no moment on V to Ni or in an f shell in our tests, it told rightly whether a magnet has a net moment or is an antiferromagnet in 4 of 7, gave moments to 7 of 18 that have no magnetic order, and made weak magnets' moments several times too large. Its competing phases and elements may have used any of our builds. Put on one zero, their energies agreed within 0.13 meV per atom in nine of ten, but about one magnetic run in fifty ended in another state."}, "notes": ["The moments are spins alone, and a site's is that within a sphere whose radius is about 0.4 of its atom's shortest bond."], "caution": "Some of these results are doubtful; see the notes after them.", "values": {"magnetic_order": "ferromagnetic", "kind_of_order_is_decided_in_this_method": false, "net_moment_μB_per_formula_unit": 0.51, "magnetisation_T": 0.1, "site_moments_μB": {"Sc": 0.14, "Zr": 0.13}, "spin_polarisation_at_fermi_level_percent": -2, "list_of_orders": [{"order": "parallel spins", "energy_meV_per_magnetic_atom": 0}, {"order": "no moments", "energy_meV_per_magnetic_atom": 11.8}]}, "structure": {"cell": {"a": 11.735, "b": 3.192, "c": 6.403, "beta": 104.43}, "sites": [["Sc", "4i", 0.1406, 0, 0.0707], ["Zr", "4i", 0.1603, 0, 0.5869], ["Cu", "4i", 0.4922, 0, 0.7214]], "relaxed_in": "r²SCAN", "starting_structure": "a calculated one from the Alexandria database"}, "ground_state": {"method": "r²SCAN", "program": "dft", "energy_above_hull_meV_per_atom": 61}, "notes_on_the_results": {"notes": ["By their coarse meshes of k-points, the list's energies can be several meV off.", "The polarisation is averaged over about 0.1 eV, and is negative since it favours the minority spin.", "The magnetic order is undecided, since a rougher run with opposed spins, which are slight within the atomic spheres, ended near or below parallel spins and wasn't followed up. The values are for the lowest of the other states. DFT often gives a metal weak moments that the real one lacks, so this one's may not be real.", "No state is clearly lower than this one, of those found from seven collinear starts. The list's distances and energies, per Sc or Zr atom, are from rougher runs with fewer k-points, on the structure relaxed from parallel spins. With the two compared states relaxed and with the full k-points, the best other state lies 9.9 meV per Sc or Zr atom higher. One rougher run, whose opposed spins are slight within the atomic spheres, ended 2.1 meV per Sc or Zr atom above parallel spins, and isn't counted among the other states. So parallel spins may lead by less or not at all."]}}